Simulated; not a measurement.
{"formula": "Cr", "space_group": "Im-3m", "property": "altermagnetism and spin splitting", "method": {"name": "r²SCAN", "program": "dft", "known_error": "Its classing of a given order agreed with a second analysis for all 137 antiferromagnets in our tests, so it is as sure as the calculated order and structure."}, "notes": ["In the calculated order, spins are opposed in all of the Cr–Cr pairs at 2.56 Å and in none at 2.96 Å. The real crystal's pattern can be another.", "The remaining notes are on the crystal's structure and ground state.", "r²SCAN can give a metal moments that are too large, or that the real one lacks, and can choose the wrong order.", "r²SCAN's large moments on Cr made several metals' volumes over 5% too large in our tests."], "caution": "The crystal's structure or ground state is in some doubt; see the notes after the results.", "values": {"is_altermagnet": false, "largest_spin_moment_within_a_sphere_μB": 2.51}, "measured": ["Measured: ordered moment 0.4 μB (for Cr, neutron diffraction).", "Measured: ordered moment 0.59 μB (bcc, for Cr, antiferromagnetic, bulk).", "Measured: ordered moment 0.4 μB (for Cr, bulk)."], "structure": {"cell": {"a": 2.961}, "sites": [["Cr", "2a", 0, 0, 0]], "relaxed_in": "r²SCAN", "starting_structure": "a measured one from the Crystallography Open Database"}, "ground_state": {"method": "r²SCAN", "program": "dft", "energy_above_hull_meV_per_atom": 0, "magnetic_order": "antiferromagnetic"}, "notes_on_the_results": {"notes": ["It isn't an altermagnet, since a translation takes one spin's atoms to the other's, which makes the two spins' bands the same at every k-point. None of the orders that were searched is one.", "The remaining notes are on the crystal's structure and ground state.", "Its volume ends 8% larger than in the measured structure from which it began, which is beyond the usual error.", "Learned potentials relaxed some other structures of this formula and put them higher, and DFT didn't calculate them, so one may still be lower."]}}